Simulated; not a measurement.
{"formula": "NaAg2ZnBr6", "space_group": "C2/c", "property": "magnetic ground state among collinear orders", "method": {"name": "r²SCAN+rVV10", "program": "dft", "known_error": "On oxides and halides that come out as metals without a U in our tests, it told rightly whether a magnet has a net moment or is an antiferromagnet in 25 of 44, and gave moments to 32 of 38 that have no magnetic order. Its competing phases and elements may have used any of our builds. Put on one zero, their energies agreed within 0.13 meV per atom in nine of ten, but about one magnetic run in fifty ended in another state."}, "notes": ["The moments are spins alone, and a site's is that within a sphere whose radius is about 0.4 of its atom's shortest bond.", "A label such as Br1 counts that element's sites, in the structure's order.", "Without a U, r²SCAN+rVV10 can turn an insulating oxide or halide with moments into a metal.", "r²SCAN+rVV10 can give a metal moments that are too large, or that the real one lacks, and can choose the wrong order."], "caution": "Some of these results are doubtful; see the notes after them.", "values": {"magnetic_order": "ferromagnetic", "kind_of_order_is_decided_in_this_method": false, "net_moment_μB_per_formula_unit": 1.0, "magnetisation_T": 0.042, "site_moments_μB": {"Ag": 0.17, "Br1": 0.06, "Br2": 0.16, "Br3": 0.04}, "spin_polarisation_at_fermi_level_percent": -77, "whole_band_gap_of_the_insulating_spin_eV": 2.87, "list_of_orders": [{"order": "parallel spins", "energy_meV_per_magnetic_atom": 0}, {"order": "spins opposed in none of the Ag–Ag pairs at 3.62 Å, all at 4.14 Å and none at 6.51 Å", "energy_meV_per_magnetic_atom": 0.3}, {"order": "spins opposed in half of the Ag–Ag pairs at 3.62 Å, 1/3 at 4.14 Å and all at 6.51 Å", "energy_meV_per_magnetic_atom": 4.1}, {"order": "no moments", "energy_meV_per_magnetic_atom": 12.7}]}, "structure": {"cell": {"a": 12.327, "b": 15.172, "c": 6.515, "beta": 114.82}, "sites": [["Na", "4e", 0, 0.0922, 0.25], ["Ag", "8f", 0.1149, 0.4159, 0.0905], ["Zn", "4e", 0, 0.8217, 0.25], ["Br", "8f", 0.1201, 0.239, 0.112], ["Br", "8f", 0.1218, 0.4098, 0.6048], ["Br", "8f", 0.1406, 0.072, 0.7086]], "relaxed_in": "r²SCAN+rVV10", "starting_structure": "a calculated one from the Alexandria database"}, "ground_state": {"method": "r²SCAN+rVV10", "program": "dft", "energy_above_hull_meV_per_atom": 59}, "notes_on_the_results": {"notes": ["By their coarse meshes of k-points, the list's energies can be several meV off.", "The polarisation is averaged over about 0.1 eV, and is negative since it favours the minority spin.", "The magnetic order is undecided, since the lowest states are too close to rank with confidence. One of them has opposed spins and no net moment, and the values are for another. The pairs that Br bridges at over 140° are Ag–Br–Ag at 6.51 Å (176°).", "No state is clearly lower than this one, of those found from 16 collinear starts. The list's distances and energies, per Ag, are from rougher runs with fewer k-points, on the structure relaxed from parallel spins. With the full k-points, and relaxed only where that promised a gain, the best other state lies 0.4 meV per Ag higher. One rougher run, whose opposed spins are slight within the atomic spheres, ended 3.7 meV per Ag above parallel spins, and isn't counted among the other states.", "It is a half-metal, with its gap in the majority spin. The polarisation's average reaches an edge of that gap, so the polarisation isn't a half-metal's 100% in the other spin, and the crystal may only be near one."]}}